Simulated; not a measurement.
{"film": "amorphous Ga–Zn oxide (Ga:Zn = 1:5)", "defect": "one added H", "method": "Plane-wave PAW DFT in VASP 6.6.1, with the potentials In_d, Ga_d_GW, Zn, O and H, at 450 eV, in a periodic amorphous cell of about 72 metal atoms, made self-consistent at the one k-point (¼, ¼, ¼). Each run begins with a rough one in PBEsol, which in a charged cell gives a BRMIX warning, as it starts from neutral atoms. Every run is a single point at a structure that r²SCAN relaxed in our DFT code, in a cell that a learned potential had quenched. A defect's structure is a minimum from a search about one site. It needn't be the lowest there, nor its charge the stable one. The cell has one defect for about 100 O, and a uniform background cancels any charge. Its O are matched to the perfect film's by the least movement, which also names any vacant site, and a distance from the defect is from the nearest of that site and its H. r²SCAN and LAK are meta-GGAs, and HSE06 is a screened hybrid. A quadrupole coupling, as NMR sees it, is C_Q = eQV_zz/h, where V_zz is the largest principal value in size of the electric field gradient at the nucleus, with the atoms at rest and no spin. η is that tensor's asymmetry, from 0 to 1, and near 1 the sign of C_Q means little. Q is 2.85783 for ²H, −25.58 for ¹⁷O, 772 for ¹¹⁵In, 107 for ⁷¹Ga and 122 for ⁶⁷Zn, in mb (Pyykkö, Mol. Phys. 116, 1328, 2018), the last good to 8%. The cores are frozen, so their polarisation is left out. The atoms described are any H, any hydroxyl's O, the nearest metal to any H on metal and, where electrons are trapped, the nearby metal or pair of metals whose spheres gain most s electrons in r²SCAN. Beside an H, those must also match the metals that hold the electrons in our DFT code. If that leaves no O or no metal, the most changed one is added, which is that within 4 Å whose 1s level the defect moves most, up or down. In, Ga and Zn count as bonded to O within 2.65, 2.35 and 2.5 Å, and to H within 2.45, 2.2 and 2.25, and H to O within 1.3.", "film's_making": "The film is modelled by 7 cubic, periodic and stoichiometric cells of 150 atoms, with no surface and no hydrogen of their own. A learned potential cooled each from a melt, at 30 K/ps from 1,900 to 700 K, at no pressure. Most compositions were cooled more slowly, but those like this one then tend to crystallise. 1 more of this film's cells was dropped for beginning to crystallise. r²SCAN relaxed the cells to zero pressure, though a cube keeps a shear stress of about 1 GPa, and aged them: it put a vacancy (neutral, and +2) or a proton at each O, or a hydride beside each metal atom, relaxed, undid that and relaxed again, and kept any form that was over 0.04 eV lower with no O–O or metal–metal bond. A wider search can still find lower ones. A sputtered or ALD film isn't made so, and its structure may differ.", "known_errors": "Against PySCF's r²SCAN with all electrons in 11 small molecules, the gradients at In, Ga and Zn were on average 10 to 12% too small with the usual potentials, and 2 to 4% with semicore ones, which free the next s and p shells. With either they were about 4% too small at O, and 3% too large at H. In four cells of amorphous InGaZnO₄, semicore potentials raised In's by 10%, Ga's by 9% and Zn's by 4%. No value here is corrected for that. In five defects' cells with the usual potentials, a cutoff of 600 eV or four k-points moved an element's in r²SCAN by under 1% on average. No larger cell was tried, and no second code has repeated a film.", "lab_check": "Against seven measured couplings of Zn, Ga and O in crystalline oxides and hydroxides, r²SCAN's median miss was 20%, which misses our bar of 15%, LAK's 20% and HSE06's 18%. r²SCAN's were 20 to 26% too small at three Ga, 43% at the one Zn, and up to 17% too large at three O. With semicore potentials, which we tried afterwards, its median miss was 18%. We found none at In or H, or in a film.", "series": "Quadrupole couplings: added H atoms in amorphous Ga–Zn oxide (Ga:Zn = 1:5)", "cell": {"name": "cell 1, site 130", "atoms_with_no_defect": "Ga12 Zn60 O78", "side_Å": 12.43, "film's_density_g/cm³": 5.27}, "charge": "+1", "hydrogen_is": "a hydroxyl", "atoms_within_4_Å_of_the_defect_or_described_below,_by_their_numbers_in_this_cell,_xyz_in_Å": "H 150: 0.00 0.00 0.00; O 116: -0.29 0.21 -0.90; O 81: 1.13 -0.04 2.30; Zn 71: -0.18 2.12 -1.50; Zn 31: -2.33 0.05 -1.28; Zn 36: 0.87 -0.53 -2.59; Zn 59: -0.65 -0.61 2.82; Zn 23: 0.47 -2.86 0.71; O 97: -0.94 -2.21 1.81; O 114: 2.24 -2.13 0.70; O 134: 0.59 1.38 -3.09; O 72: -2.62 -1.79 -1.39; O 130: -3.42 0.83 0.09; O 146: 0.82 3.49 -0.22; Ga 1: 2.59 -1.18 2.21; O 141: 0.16 -3.41 -1.24; O 142: 2.54 -1.48 -2.51; Zn 19: 1.55 1.63 3.17; Zn 65: -1.34 -2.76 -2.39; O 91: -1.78 3.30 -1.13; O 136: -2.50 0.18 3.08; O 137: -1.73 3.21 1.59", "about_this_form": ["The film doesn't go back once this defect is undone, so its changes include a lasting rearrangement."], "nuclei": [{"nucleus": "²H of atom 150", "is": "a hydroxyl's H", "neighbours_(and_how_many_O_each_metal_has)": "nearest O at 0.969 and 2.57 Å; its O has Zn at 2.01 Å (4 O), Zn at 2.09 Å (4 O), Zn at 2.18 Å (4 O)", "C_Q_MHz": {"r²SCAN": 0.292, "LAK": 0.293, "HSE06": 0.293}, "η": {"r²SCAN": 0.02, "LAK": 0.02, "HSE06": 0.02}}, {"nucleus": "¹⁷O of atom 116", "is": "a hydroxyl's O", "neighbours_(and_how_many_O_each_metal_has)": "Zn at 2.01 Å (4 O), Zn at 2.09 Å (4 O), Zn at 2.18 Å (4 O); H at 0.969 Å", "from_the_defect_Å": 0.97, "in_the_perfect_film": "Zn at 2.00 Å (4 O), Zn at 2.01 Å (4 O), Zn at 2.03 Å (4 O), Zn at 2.07 Å (4 O)", "moved_from_there_Å": 0.33, "in_the_perfect_film_in_r²SCAN": {"C_Q_MHz": -3.89, "η": 0.41}, "C_Q_MHz": {"r²SCAN": -6.38, "LAK": -6.5, "HSE06": -6.49}, "η": {"r²SCAN": 0.31, "LAK": 0.3, "HSE06": 0.3}}, {"nucleus": "⁷¹Ga of atom 1", "is": "the most changed metal within 4 Å", "neighbours": "O at 1.82, 1.83, 1.85 and 1.94 Å; nearest metal Zn at 2.99 Å", "from_the_defect_Å": 3.6, "in_the_perfect_film": "O at 1.83, 1.84, 1.87 and 1.93 Å; nearest metal Zn at 2.87 Å", "moved_from_there_Å": 0.17, "in_the_perfect_film_in_r²SCAN": {"C_Q_MHz": 13.6, "η": 0.9}, "C_Q_MHz": {"r²SCAN": 16.0, "LAK": 16.1, "HSE06": 16.7}, "η": {"r²SCAN": 0.72, "LAK": 0.72, "HSE06": 0.71}}], "other_atoms_within_4_Å": {"columns": "the atom (and its neighbours), its distance from the defect in Å, C_Q in MHz in the perfect film in r²SCAN, the same here in r²SCAN, LAK and HSE06, and η here in r²SCAN", "rows": ["O 81 (GaZn2) 2.57 3.90 4.14 3.84 4.21 0.81", "Zn 71 (4 O) 2.60 20.9 -22.4 -22.8 -23.5 0.72", "Zn 31 (4 O) 2.66 -6.2 17.1 17.5 17.8 0.47", "Zn 36 (4 O) 2.78 -16.5 23.0 23.6 -23.7 0.96", "Zn 59 (4 O) 2.96 23.9 18.8 19.1 19.2 0.07", "Zn 23 (4 O) 2.99 12.7 -19.8 -20.0 -20.5 0.73", "O 97 (GaZn2) 3.01 5.26 5.03 4.65 5.24 0.56", "O 114 (GaZn2, was GaZn3) 3.17 -3.05 5.00 4.60 5.19 0.54", "O 134 (Zn4) 3.44 1.40 -1.78 -1.75 -1.81 0.81", "O 72 (GaZn2) 3.47 3.55 4.16 3.81 4.40 0.53", "O 130 (GaZn3) 3.52 2.07 2.01 1.89 2.08 0.62", "O 146 (Ga2Zn2) 3.59 0.70 -1.22 -1.12 -1.31 0.88", "O 141 (Zn4) 3.63 1.42 -2.33 -2.25 -2.35 0.28", "O 142 (Zn3) 3.86 4.53 4.74 4.55 4.85 0.61", "Zn 19 (4 O) 3.89 18.1 17.6 17.8 18.0 0.52", "Zn 65 (4 O) 3.89 13.8 13.3 13.4 13.6 0.69", "O 91 (Ga2Zn2) 3.92 -2.75 2.74 2.62 2.85 0.96", "O 136 (Zn4) 3.98 1.83 1.91 1.89 1.92 0.33", "O 137 (GaZn2) 3.98 4.41 4.66 4.28 4.87 0.83"]}, "run_times": ["r²SCAN ground state, with core levels and field gradients, in VASP, 2 runs (150 to 151 atoms): 291 to 473 s each on 16 vCPUs (AMD EPYC, Intel Xeon).", "LAK ground state, with core levels and field gradients, in VASP (151 atoms): 676 s on 16 vCPUs (AMD EPYC).", "HSE06 ground state, with core levels and field gradients, in VASP (151 atoms): 2,351 s on 16 vCPUs (AMD EPYC)."]}